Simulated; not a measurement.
{"material": "amorphous SiO₂/largely crystalline HfO₂ with an oxide layer of 75% Pr and 25% Ba", "family": "dipole layers between amorphous silica and largely crystalline hafnia", "design": {"dopant": "Ba", "codopant": "Pr", "share": 75}, "added_cations_1e14_per_cm2": {"Ba": 1.81, "Pr": 5.44}, "method": "Learned potentials made this structure. NEP89 quenched the two films, and PET-MAD relaxed them, and then, with every mass set to 25 u, melted the middle of the stack at 5000 K, held it at 3200 K for 4.5 ps, cooled it to 1400 K in 9 ps and then to 100 K, and relaxed it. r²SCAN in our DFT code at 500 eV (PAW, Γ point, dipole correction) then relaxed it for up to 12 steps, towards 0.12 eV/Å. Atoms tagged 0 stayed where the potentials put them, and those tagged 2 moved as one body. The undoped stacks' and crystalline oxides' values were calculated beforehand in our DFT code, with the same PAW files. A threshold shift is the vacuum step of a blank, which is the same stack with a layer of HfO₂, less this stack's. The learned potential is poor for open 4f shells, so it melted La in place of Pr, and only the DFT relaxation tells the two apart. There Pr is trivalent, with its 4f electrons held in the core, so their levels are left out of the gap.", "check_against_measurements": "This method missed its check: for six elements, differences between mean shifts were 0.32 V off, where 0.25 was allowed and predicting no change gives 0.44. That supports a large change's direction, and not its size. The other quantities are unchecked. No measured shift was compared for Ba. No measured shift was compared for Pr.", "limits": "There is no silicon channel, gate metal or fixed charge, and the layer was put at the interface by hand. The potentials have no explicit long-range electrostatics. PET-MAD's energies favour large dipoles more than r²SCAN's do, so it probably exaggerates differences between layers. The slab's free faces can set its gap. The melt's height is fixed by an assumed volume for each oxide, which the added thickness mostly repeats.", "note": "This is one small glass. Its step scatters from glass to glass by 0.6 to 1.2 V, depending on the layer, so only the mean of many is a prediction. A state's shares are as our DFT code divides it among the atoms, and another division would give other shares.", "caution": "Some of these results are doubtful; see the notes after them.", "zero_of_the_shifts": "The blank only adds HfO₂ to HfO₂, which should shift nothing, yet its vacuum step lies 0.26 ± 0.05 V from that of the stack with no layer, for an unknown cause. So the zero of these shifts is unsure by about that much, and those from the blank were mostly more negative than the measured ones.", "threshold_shift_of_all_cells_V": {"mean": -0.905, "standard_error": 0.081, "cells": 128, "mean_from_the_stack_with_no_layer": -0.641}, "r2SCAN": {"vacuum_step_hafnia_less_silica_eV": -1.149, "slab_gap_eV": 3.718, "highest_filled_state_shares": {"O": 0.92, "Si": 0.04, "Hf": 0.0, "Ba": 0.04, "Pr": 0.0}, "lowest_empty_state_shares": {"O": 0.46, "Si": 0.01, "Hf": 0.3, "Ba": 0.03, "Pr": 0.2}, "threshold_shift_V": -0.435, "largest_force_left_eV_per_angstrom": 0.175, "dopants": {"Ba": {"effective_coordination_number": 5.65, "oxygen_bond_angstrom": 2.774, "share_of_its_oxygens_on_Si": 0.54, "share_of_its_oxygens_on_Hf": 0.62}, "Pr": {"effective_coordination_number": 5.67, "oxygen_bond_angstrom": 2.438, "share_of_its_oxygens_on_Si": 0.6, "share_of_its_oxygens_on_Hf": 0.44}}, "Si_O_Si_bridges": 41, "oxygens_on_one_Si": 14, "O_O_bonds": 0}, "structure_from_the_learned_potentials": {"cell_angstrom": [10.5, 10.5, 29.0], "elements": "O O Si O O O O Si O O O Si O O O Si O Si Si O O O O O O O Si O Si Si O O O Si O O Si O Si O Si O O O O Si O O Si O Si O O O O Si O O Si O O Si Si O O Si Si O Si Si O O O Hf O Hf O Hf Hf Hf Hf Hf O O O O O Hf O O O O O O O Hf O Hf O Hf O Hf O O Hf O Hf O Hf O O O Hf O O O O Hf O O O O O Hf O Hf Hf O O O Hf O Hf O O O O Hf O Hf O O O O O Ba O O Pr Pr Pr Pr O O O O Pr Ba Pr O O O O", "tags": "0111011001111001111101001101100101010000011001100000110001111011000011011112221212222212111212112221222111221211112221221212112112111111222221211111111111111111111", "positions_angstrom": [[8.967, 6.445, 8.082], [2.211, 3.483, 14.337], [0.84, 3.329, 15.147], [5.028, 6.876, 9.552], [9.405, 0.626, 7.968], [9.392, 5.999, 12.768], [9.096, 4.994, 10.205], [9.169, 3.607, 6.213], [5.308, 5.463, 5.254], [7.792, 3.951, 12.558], [9.706, 8.822, 12.228], [6.108, 7.032, 10.733], [2.649, 0.082, 14.674], [7.286, 8.563, 7.846], [1.901, 3.538, 7.495], [9.924, 9.379, 10.756], [6.138, 10.356, 10.817], [2.069, 4.377, 8.867], [8.823, 1.218, 9.376], [3.177, 9.458, 9.716], [4.008, 9.13, 7.335], [3.649, 4.724, 9.058], [6.119, 5.39, 7.687], [0.86, 5.498, 8.755], [7.242, 1.636, 9.301], [7.205, 9.738, 13.238], [3.455, 10.267, 8.33], [6.176, 5.612, 11.497], [2.192, 8.818, 10.843], [6.698, 5.622, 6.135], [3.082, 10.198, 5.173], [9.928, 2.287, 9.929], [2.336, 0.606, 7.506], [5.956, 9.643, 12.238], [7.866, 4.524, 5.788], [10.359, 3.73, 12.018], [9.377, 0.523, 6.341], [7.292, 7.122, 5.779], [1.704, 3.716, 5.892], [3.676, 7.601, 5.039], [1.979, 0.696, 5.911], [1.899, 7.269, 10.81], [3.948, 8.213, 14.652], [3.804, 6.419, 7.219], [4.608, 0.813, 8.853], [0.607, 2.683, 10.994], [5.119, 2.244, 10.981], [8.884, 2.026, 5.889], [8.414, 7.812, 8.756], [9.402, 3.874, 7.798], [4.685, 5.792, 8.41], [0.396, 0.261, 5.764], [1.778, 3.498, 10.198], [9.208, 10.304, 15.225], [2.661, 4.949, 5.329], [9.754, 5.168, 8.703], [0.123, 4.007, 5.531], [0.162, 4.804, 15.545], [6.299, 4.762, 12.866], [1.347, 1.655, 11.939], [7.535, 7.45, 10.116], [7.172, 8.71, 6.212], [9.107, 4.751, 11.817], [5.083, 3.839, 13.289], [8.358, 9.813, 5.843], [4.127, 9.036, 5.718], [3.829, 6.07, 5.636], [2.122, 2.226, 5.336], [3.445, 9.488, 13.787], [5.748, 1.203, 9.96], [5.762, 9.239, 5.546], [9.666, 8.584, 9.352], [4.14, 1.765, 19.791], [7.747, 0.508, 16.531], [4.001, 4.614, 20.31], [3.876, 9.405, 22.426], [0.374, 5.524, 23.906], [2.123, 1.568, 23.529], [1.932, 8.465, 19.37], [7.371, 4.161, 22.436], [5.718, 5.621, 19.697], [2.124, 6.82, 23.534], [9.114, 5.571, 21.954], [7.376, 7.969, 23.961], [9.112, 0.32, 21.943], [0.374, 7.966, 23.957], [3.226, 6.934, 19.296], [0.374, 4.158, 22.432], [1.055, 5.234, 17.959], [8.543, 6.411, 15.951], [2.122, 3.104, 19.04], [5.627, 8.29, 22.145], [7.484, 6.8, 20.037], [2.123, 5.57, 21.951], [0.689, 6.926, 20.083], [7.371, 3.044, 18.734], [7.371, 2.716, 23.959], [7.373, 9.407, 22.426], [9.12, 3.044, 22.142], [9.365, 5.919, 19.875], [9.123, 8.29, 22.142], [0.373, 9.406, 22.428], [7.368, 0.274, 23.9], [0.246, 4.362, 20.326], [10.476, 6.598, 16.722], [9.269, 7.254, 18.288], [9.119, 1.57, 23.528], [5.622, 3.044, 22.145], [2.204, 1.195, 19.929], [5.625, 5.573, 21.953], [3.848, 9.655, 20.249], [5.873, 4.233, 18.095], [9.172, 0.359, 19.846], [7.46, 1.567, 20.095], [3.875, 0.271, 23.899], [2.125, 3.041, 22.14], [0.374, 2.714, 23.952], [7.55, 8.229, 18.521], [5.621, 0.321, 21.941], [3.874, 7.965, 23.957], [0.092, 1.726, 19.603], [2.124, 8.291, 22.142], [7.229, 4.306, 20.328], [5.625, 6.82, 23.539], [2.123, 0.042, 18.355], [0.207, 3.3, 18.275], [5.622, 1.567, 23.529], [6.874, 9.046, 16.612], [8.955, 4.472, 18.371], [0.366, 0.273, 23.899], [5.553, 0.433, 19.849], [6.162, 1.158, 17.918], [2.129, 5.317, 19.783], [7.339, 1.83, 15.069], [1.222, 8.136, 17.553], [0.39, 9.67, 20.324], [7.37, 5.524, 23.916], [9.122, 6.821, 23.538], [3.87, 2.713, 23.959], [3.874, 4.157, 22.433], [2.121, 0.318, 21.946], [1.089, 2.51, 16.573], [3.874, 5.523, 23.908], [7.249, 9.502, 20.129], [4.706, 10.341, 13.08], [3.904, 2.632, 17.172], [2.626, 9.037, 12.453], [5.645, 8.076, 11.901], [8.74, 1.096, 13.296], [8.688, 7.899, 14.019], [3.54, 2.186, 12.652], [8.304, 4.171, 15.334], [8.763, 2.151, 17.484], [5.872, 7.043, 18.121], [0.941, 9.834, 10.598], [6.651, 5.73, 14.164], [5.644, 7.236, 15.851], [1.598, 6.349, 13.044], [0.904, 10.028, 16.208], [8.902, 0.165, 10.641], [8.857, 9.976, 18.084], [0.312, 7.793, 15.128], [10.017, 2.62, 14.505]]}, "structure_after_r2SCAN": {"cell_angstrom": [10.5, 10.5, 29.0], "elements": "O O Si O O O O Si O O O Si O O O Si O Si Si O O O O O O O Si O Si Si O O O Si O O Si O Si O Si O O O O Si O O Si O Si O O O O Si O O Si O O Si Si O O Si Si O Si Si O O O Hf O Hf O Hf Hf Hf Hf Hf O O O O O Hf O O O O O O O Hf O Hf O Hf O Hf O O Hf O Hf O Hf O O O Hf O O O O Hf O O O O O Hf O Hf Hf O O O Hf O Hf O O O O Hf O Hf O O O O O Ba O O Pr Pr Pr Pr O O O O Pr Ba Pr O O O O", "tags": "0111011001111001111101001101100101010000011001100000110001111011000011011112221212222212111212112221222111221211112221221212112112111111222221211111111111111111111", "positions_angstrom": [[8.967, 6.445, 8.082], [2.317, 3.631, 13.752], [1.065, 3.35, 14.71], [5.037, 6.846, 9.576], [9.405, 0.626, 7.968], [9.383, 6.118, 12.696], [9.022, 5.032, 10.159], [9.169, 3.607, 6.213], [5.308, 5.463, 5.254], [7.913, 3.976, 12.497], [9.879, 9.008, 12.152], [6.132, 6.997, 10.747], [2.846, 0.322, 14.36], [7.286, 8.563, 7.846], [1.901, 3.538, 7.495], [10.007, 9.447, 10.636], [6.26, 10.365, 10.682], [2.075, 4.367, 8.86], [8.816, 1.292, 9.321], [3.284, 9.437, 9.699], [4.008, 9.13, 7.335], [3.644, 4.731, 9.063], [6.119, 5.39, 7.687], [0.86, 5.498, 8.755], [7.25, 1.691, 9.182], [7.375, 9.758, 13.101], [3.455, 10.267, 8.33], [6.135, 5.596, 11.562], [2.203, 8.844, 10.73], [6.698, 5.622, 6.135], [3.082, 10.198, 5.173], [9.84, 2.414, 9.929], [2.336, 0.606, 7.506], [6.126, 9.669, 12.116], [7.866, 4.524, 5.788], [10.536, 3.994, 11.864], [9.377, 0.523, 6.341], [7.292, 7.122, 5.779], [1.704, 3.716, 5.892], [3.676, 7.601, 5.039], [1.979, 0.696, 5.911], [1.853, 7.315, 10.668], [3.926, 8.375, 14.531], [3.804, 6.419, 7.219], [4.608, 0.813, 8.853], [0.577, 2.746, 10.949], [5.206, 2.299, 10.871], [8.884, 2.026, 5.889], [8.414, 7.812, 8.756], [9.402, 3.874, 7.798], [4.685, 5.792, 8.41], [0.396, 0.261, 5.764], [1.847, 3.37, 10.135], [9.679, 10.23, 14.82], [2.661, 4.949, 5.329], [9.754, 5.168, 8.703], [0.123, 4.007, 5.531], [0.437, 4.833, 15.144], [6.395, 4.673, 12.873], [1.052, 1.609, 11.928], [7.552, 7.42, 10.116], [7.172, 8.71, 6.212], [9.156, 4.852, 11.764], [5.251, 3.662, 13.318], [8.358, 9.813, 5.843], [4.127, 9.036, 5.718], [3.829, 6.07, 5.636], [2.122, 2.226, 5.336], [3.554, 9.6, 13.561], [5.8, 1.22, 9.879], [5.762, 9.239, 5.546], [9.674, 8.592, 9.302], [4.728, 1.32, 19.358], [8.208, 0.317, 16.118], [4.631, 4.177, 19.787], [4.505, 8.997, 21.895], [1.003, 5.116, 23.375], [2.752, 1.16, 22.998], [2.65, 8.06, 18.95], [8.0, 3.753, 21.905], [6.265, 5.296, 19.131], [2.753, 6.412, 23.003], [9.743, 5.163, 21.423], [8.005, 7.561, 23.43], [9.74, -0.088, 21.412], [1.002, 7.558, 23.425], [3.929, 6.479, 18.758], [1.002, 3.75, 21.9], [1.582, 4.952, 17.509], [8.902, 6.535, 16.028], [2.709, 2.754, 18.491], [6.255, 7.882, 21.614], [8.091, 6.358, 19.363], [2.752, 5.162, 21.419], [1.444, 6.534, 19.674], [7.912, 2.666, 18.33], [8.0, 2.308, 23.427], [8.002, 8.999, 21.895], [9.749, 2.636, 21.611], [10.022, 5.581, 19.407], [9.752, 7.882, 21.611], [1.001, 8.998, 21.896], [7.997, -0.134, 23.369], [0.851, 3.973, 19.811], [11.044, 6.463, 16.423], [10.115, 7.116, 18.111], [9.748, 1.162, 22.997], [6.251, 2.636, 21.613], [2.762, 0.874, 19.426], [6.254, 5.165, 21.421], [4.485, 9.152, 19.72], [6.52, 3.92, 17.528], [9.751, -0.071, 19.293], [8.056, 1.143, 19.64], [4.504, -0.137, 23.368], [2.754, 2.633, 21.608], [1.003, 2.306, 23.42], [8.223, 7.745, 17.808], [6.25, -0.087, 21.409], [4.503, 7.557, 23.425], [0.673, 1.342, 19.103], [2.753, 7.883, 21.611], [7.789, 3.923, 19.84], [6.254, 6.412, 23.008], [2.776, -0.22, 17.829], [0.729, 2.968, 17.829], [6.25, 1.159, 22.998], [7.322, 8.85, 16.034], [9.503, 4.187, 17.864], [0.994, -0.135, 23.368], [6.154, -0.015, 19.346], [6.688, 0.874, 17.508], [2.766, 4.911, 19.261], [7.69, 1.781, 14.892], [2.011, 7.803, 17.095], [1.035, 9.293, 19.782], [7.999, 5.116, 23.385], [9.751, 6.413, 23.007], [4.499, 2.305, 23.427], [4.503, 3.749, 21.902], [2.75, -0.09, 21.415], [1.525, 2.462, 16.022], [4.502, 5.115, 23.377], [7.898, 9.08, 19.524], [4.841, 10.391, 12.876], [4.5, 2.228, 16.648], [2.662, 9.108, 12.305], [5.716, 8.101, 11.875], [9.16, 1.019, 12.998], [8.922, 8.006, 14.002], [3.599, 2.15, 12.466], [8.551, 4.184, 15.234], [9.362, 1.776, 17.176], [6.358, 6.786, 17.639], [1.012, 9.901, 10.364], [6.759, 5.64, 14.184], [5.687, 7.276, 15.542], [1.703, 6.268, 12.841], [1.324, 9.802, 15.937], [8.954, 0.215, 10.546], [9.494, 9.599, 17.476], [0.646, 7.753, 14.86], [10.156, 2.71, 14.236]]}, "notes_on_the_results": {"known_limit": "Where our DFT code holds a lanthanide's 4f shell in the core, it uses pslibrary's PAW files with an added f projector. That projector was set by agreement with VASP, so a repeat in VASP isn't wholly independent. "}, "run_times": ["melt and quench of 2 cells with the learned potential PET-MAD, 64 runs (163 atoms): 4,009 to 5,451 s each on 4 vCPUs (AMD EPYC).", "r²SCAN relaxation in our DFT code, 128 runs (163 atoms): 138 to 1,197 s each on 16 vCPUs (AMD EPYC, Intel Xeon).", "HSE06 single point in our DFT code, 4 runs (163 atoms): 580 to 788 s each on 16 vCPUs (AMD EPYC)."]}